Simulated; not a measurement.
{"formula": "Ta0.25Ho0.75B2", "space_group": "P6/mmm", "property": "random alloy", "of": {"alloy": "Ta1-xHoxB2", "x": 0.75}, "method": {"name": "r²SCAN on a special quasirandom cell of 60 atoms, at 0 K and without the entropy of mixing", "program": "Our DFT code, and icet 4.0 for the arrangement", "known_error": "We have no test on such alloys, and in our tests on eight alloys of two metals, the mixing energy missed the measured or fitted one by 17 meV per atom on average, and by 48 in Cu–Au."}, "notes": ["Holding 4f in the core leaves false steps in volume: in our tests on insulators it was about 2% too large with Pr or Nd and 1 to 2% too small with Dy to Tm, against about 0.5% too large with La, Y or Lu. So the end members' difference in size, and the mixing energy that comes from it, can be far off where that difference is small.", "The distances are means over each shared site's 12 nearest atoms.", "Ho is calculated as trivalent, with its 4f electrons held in the core, so their moment and levels are left out. Its PAW file is pslibrary's, regenerated with an added f projector that was set by agreement with VASP.", "Holding 4f in the core leaves false steps in formation energy from one lanthanide to the next. Gd's and Lu's, with 4f in the valence, are 0.15 and 0.2 too weak on that scale. The steps are smaller in alloys. A frozen 4f shell overstates the lanthanides' contraction."], "values": {"mixing_energy_meV_per_atom": -42.0, "interaction_parameter_eV_per_shared_site": -0.671, "formation_energy_eV_per_atom": -0.727, "density_g_per_cm3": 9.59, "volume_Å3_per_atom": 10.99, "volume_above_vegards_law_percent": -1.4, "mean_nearest_neighbour_distances_Å": {"Ta–B": 2.57, "Ho–B": 2.63}}, "structure": {"cell": {"a": 3.213, "c": 3.688}, "sites": [[{"Ta": 0.25, "Ho": 0.75}, "1a", 0, 0, 0], ["B", "2d", "1/3", "2/3", 0.5]], "relaxed_in": "r²SCAN", "starting_structure": "one between the relaxed TaB2 and HoB2, both begun in the structure of TaB2, which is a measured one from the Crystallography Open Database"}, "ground_state": {"method": "r²SCAN", "program": "our DFT code", "energy_above_hull_meV_per_atom": 32}, "notes_on_the_results": {"notes": ["Among measured and predicted phases the hull is of HoB2 (P6/mmm) and HoTaB4 (P6/mmm), and lies 74 meV per atom below the end members in this structure, from which the mixing energy is taken.", "The mixing energy takes the end members on the cell's own k-points, and would be −41.8 meV per atom with them on their usual meshes. In our tests on small cells of metals, the k-points left errors of up to 4 meV per atom in the mixing energy.", "Neither end member was found to have moments outside the 4f shells of Ho, which are held in the core, and the cell was calculated without spin.", "The structure is the supercell's average, in TaB2's symmetry, and the atoms lie up to 0.13 Å from its sites. A learned potential took the relaxation's first steps, and DFT finished it.", "The formation energy is relative to hcp Ho (taken without spin, though weak 5d moments would lower that metal by about 20 meV per atom in r²SCAN with 4f frozen), bcc Ta and α-rhombohedral B."]}, "run_times": {"this_property": ["Our DFT code, r²SCAN single point, 4 runs (3 atoms): from 3 s (448 k-points, spin-polarised) to 4 s (1,584 k-points, spin-polarised, light settings) on 4 vCPUs (Intel Xeon 6975P-C), summing to 13 s.", "Our DFT code, r²SCAN relaxation (3 atoms, 1,584 k-points, 5 steps): 4 s on 4 vCPUs (Intel Xeon 6975P-C).", "Our DFT code, r²SCAN relaxation (3 atoms, 8,820 k-points, 6 steps): 3 s on one H100 GPU.", "Our DFT code, r²SCAN single point with band energies (3 atoms, 2,028 k-points, bands at 540 k-points): 5 s on 4 vCPUs (Intel Xeon 6975P-C).", "Our DFT code, r²SCAN single point with density of states (3 atoms, 6,137 k-points): 4 s on 4 vCPUs (AMD EPYC 9R05).", "Our DFT code, r²SCAN+SOC single point with density of states (3 atoms, 6,137 k-points): 3 s on one H100 GPU.", "The learned potential PET-OMat, first guess at the structure, which DFT may not use (3 atoms): 10 s on 4 vCPUs (AMD EPYC).", "Our DFT code, r²SCAN single point, 7 runs (3 atoms): from 5 s (294 k-points, spin-polarised) to 36 s (3,000 k-points) on 4 vCPUs (AMD EPYC), summing to 84 s.", "Our DFT code, r²SCAN single point (60 atoms, 150 k-points): 2.1 min on 16 vCPUs (AMD EPYC).", "Our DFT code, r²SCAN relaxation, 4 runs (3 atoms): from 6 s (8×8×8 k-mesh, 5 steps) to 13 s (6,800 k-points, 5 steps) on 4 vCPUs (AMD EPYC), summing to 32 s.", "Our DFT code, r²SCAN relaxation (60 atoms, 4×4×4 k-mesh, 6 steps): 96 s on 16 vCPUs (AMD EPYC).", "Our DFT code, r²SCAN single point with band energies (3 atoms, 1,440 k-points, bands at 414 k-points): 6 s on 4 vCPUs (AMD EPYC).", "The learned potential PET-OMat, relaxations of the shaken end members, with the choice of their supercell (60 atoms): 26 s on 4 vCPUs (AMD EPYC).", "icet and the learned potential PET-OMat, search for a special quasirandom structure, and its relaxation to start DFT from (60 atoms): 26 s on 4 vCPUs (AMD EPYC).", "Together these used 73 vCPU-minutes and 6 s of an H100.", "Of these, the runs added for a random alloy's supercell (methods run: r²SCAN, a learned potential) used 72 vCPU-minutes and 3 s of an H100.", "A calculation may also rest on runs that weren't added for it.", "Its runs, timed or not, include those on its pure end members."]}}